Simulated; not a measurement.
{"material": "amorphous SiO₂/largely crystalline HfO₂ with an oxide layer of 75% Rb and 25% Ge", "family": "dipole layers between amorphous silica and largely crystalline hafnia", "design": {"dopant": "Rb", "codopant": "Ge", "share": 25}, "added_cations_1e14_per_cm2": {"Ge": 1.81, "Rb": 5.44}, "method": "Learned potentials made this structure. NEP89 quenched the two films, and PET-MAD relaxed them, and then, with every mass set to 25 u, melted the middle of the stack at 5000 K, held it at 3200 K for 4.5 ps, cooled it to 1400 K in 9 ps and then to 100 K, and relaxed it. r²SCAN at 500 eV (PAW, Γ point, dipole correction) then relaxed it for up to 12 steps, towards 0.12 eV/Å. Atoms tagged 0 stayed where the potentials put them, and those tagged 2 moved as one body. The undoped stacks' and crystalline oxides' values were calculated beforehand in the DFT code, with the same PAW files. A threshold shift is the vacuum step of a blank, which is the same stack with a layer of HfO₂, less this stack's.", "check_against_measurements": "This method missed its check: for six elements, differences between mean shifts were 0.32 V off, where 0.25 was allowed and predicting no change gives 0.44. That supports a large change's direction, and not its size. The other quantities are unchecked. No measured shift was compared for Ge. No measured shift was compared for Rb.", "limits": "There is no silicon channel, gate metal or fixed charge, and the layer was put at the interface by hand. The potentials have no explicit long-range electrostatics. PET-MAD's energies favour large dipoles more than r²SCAN's do, so it probably exaggerates differences between layers. The slab's free faces can set its gap. The melt's height is fixed by an assumed volume for each oxide, which the added thickness mostly repeats.", "note": "This is one small glass. Its step scatters from glass to glass by 0.6 to 1.2 V, depending on the layer, so only the mean of many is a prediction. A state's shares are as the DFT code divides it among the atoms, and another division would give other shares.", "zero_of_the_shifts": "The blank only adds HfO₂ to HfO₂, which should shift nothing, yet its vacuum step lies 0.26 ± 0.05 V from that of the stack with no layer, for an unknown cause. So the zero of these shifts is unsure by about that much, and those from the blank were mostly more negative than the measured ones.", "threshold_shift_of_all_cells_V": {"mean": -1.638, "standard_error": 0.102, "cells": 123, "mean_from_the_stack_with_no_layer": -1.373}, "r2SCAN": {"vacuum_step_hafnia_less_silica_eV": 0.184, "slab_gap_eV": 3.712, "highest_filled_state_shares": {"Si": 0.0, "O": 0.95, "Hf": 0.05, "Rb": 0.0, "Ge": 0.0}, "lowest_empty_state_shares": {"Si": 0.11, "O": 0.59, "Hf": 0.05, "Rb": 0.25, "Ge": 0.01}, "threshold_shift_V": -1.035, "largest_force_left_eV_per_angstrom": 0.078, "dopants": {"Ge": {"effective_coordination_number": 3.91, "oxygen_bond_angstrom": 1.757, "share_of_its_oxygens_on_Si": 0.0, "share_of_its_oxygens_on_Hf": 0.75}, "Rb": {"effective_coordination_number": 3.85, "oxygen_bond_angstrom": 2.819, "share_of_its_oxygens_on_Si": 0.2, "share_of_its_oxygens_on_Hf": 0.67}}, "Si_O_Si_bridges": 47, "oxygens_on_one_Si": 2, "O_O_bonds": 0}, "structure_from_the_learned_potentials": {"cell_angstrom": [10.5, 10.5, 29.0], "elements": "Si O Si O O O O O O Si O O O O Si Si O Si O Si O O O O Si O Si Si O O Si O O Si Si Si O O O Si O Si O O O Si Si Si Si O O O O O O O O O O O Si Si O O Si O O Si O O O O O O O Hf Hf O O Hf O O O Hf O O Hf O Hf O O Hf O Hf O O Hf Hf O O Hf O O Hf O O O O Hf Hf Hf O O O O O Hf O Hf O O O O O O O O Hf Hf O O O Hf Hf Hf O O O O O O Hf Hf O Rb Rb O Rb O O Rb O O O Rb Rb Ge O Ge", "tags": "000101000011010100011110011110011111011001010010000110010001110111100011112121111121212121212111112212112121222211122122222112111221221212221222111111111111111", "positions_angstrom": [[9.522, 5.212, 6.236], [1.116, 10.161, 7.446], [8.882, 2.516, 6.229], [1.414, 10.015, 11.534], [2.77, 6.05, 5.403], [8.183, 2.936, 12.21], [8.828, 3.955, 5.452], [6.67, 3.954, 8.802], [2.35, 8.626, 5.521], [1.227, 9.735, 5.856], [0.29, 7.649, 12.247], [9.014, 5.568, 12.297], [7.623, 1.512, 5.962], [4.63, 8.312, 9.905], [9.323, 7.994, 6.175], [3.33, 4.436, 8.99], [2.025, 3.406, 5.141], [4.542, 7.228, 8.686], [2.175, 1.933, 7.191], [2.593, 0.569, 11.09], [8.515, 1.311, 10.198], [0.178, 1.275, 8.954], [1.995, 4.135, 9.862], [5.944, 7.46, 7.867], [6.15, 8.318, 6.488], [3.997, 10.391, 11.553], [9.292, 7.098, 11.746], [10.17, 8.054, 9.235], [2.738, 0.598, 9.464], [8.635, 5.38, 7.603], [1.447, 2.0, 5.734], [7.258, 0.307, 12.27], [6.143, 2.188, 10.747], [7.124, 9.246, 12.884], [9.235, 4.079, 11.589], [1.853, 3.641, 11.449], [1.71, 0.561, 5.013], [4.259, 3.149, 9.308], [5.669, 8.61, 12.368], [3.375, 7.465, 5.971], [9.518, 6.581, 5.393], [7.531, 1.632, 11.399], [7.717, 8.217, 6.068], [4.219, 5.772, 9.35], [3.365, 7.484, 7.597], [2.111, 4.739, 6.117], [1.487, 8.387, 11.372], [8.258, 4.146, 8.578], [6.875, 0.624, 7.128], [3.033, 4.495, 7.412], [9.944, 7.774, 7.681], [7.333, 9.348, 14.429], [0.241, 3.602, 11.844], [5.924, 9.937, 6.58], [8.842, 2.826, 7.827], [9.644, 9.5, 9.699], [4.935, 7.755, 5.516], [0.576, 4.932, 6.615], [10.242, 9.147, 5.487], [1.206, 7.964, 9.813], [9.263, 0.434, 9.083], [5.774, 2.672, 9.225], [5.98, 1.523, 8.12], [9.32, 6.998, 10.134], [4.362, 8.798, 11.434], [8.937, 4.255, 10.023], [8.22, 8.18, 12.245], [1.67, 0.915, 8.344], [10.326, 1.927, 5.857], [8.086, 10.448, 7.973], [2.683, 4.568, 12.375], [2.988, 7.971, 11.859], [1.558, 10.441, 16.529], [1.862, 4.587, 16.559], [1.436, 4.649, 23.982], [1.319, 10.306, 18.626], [8.441, 6.094, 22.452], [3.19, 0.771, 18.611], [8.421, 8.87, 20.219], [10.174, 7.73, 19.842], [8.466, 3.631, 20.205], [1.354, 1.137, 20.305], [6.684, 2.259, 21.976], [10.216, 2.497, 19.807], [1.429, 2.206, 23.919], [10.113, 6.372, 18.268], [3.185, 3.502, 23.558], [1.331, 6.336, 20.267], [6.686, 3.508, 23.563], [1.557, 3.583, 19.727], [4.939, 9.9, 23.979], [3.276, 2.381, 19.82], [10.183, 7.501, 21.961], [3.102, 7.603, 19.791], [8.429, 1.114, 20.332], [1.399, 8.863, 20.104], [8.437, 10.294, 18.8], [5.091, 10.372, 18.54], [6.689, 10.228, 22.166], [8.442, 9.906, 23.977], [6.698, 2.506, 19.861], [3.189, 4.972, 22.167], [2.882, 8.3, 15.046], [6.657, 7.729, 19.824], [10.185, 10.228, 22.155], [3.777, 3.34, 18.027], [3.184, 2.251, 21.971], [10.049, 9.105, 18.26], [4.939, 0.843, 22.457], [10.189, 8.755, 23.545], [1.437, 0.84, 22.444], [10.178, 2.255, 21.965], [4.79, 5.134, 16.482], [6.826, 9.112, 18.251], [8.441, 6.349, 20.314], [8.437, 2.213, 23.928], [4.939, 6.091, 22.455], [6.751, 6.359, 18.328], [3.19, 8.754, 23.549], [6.699, 7.507, 21.97], [3.192, 7.5, 21.966], [3.191, 10.224, 22.158], [4.933, 4.652, 23.987], [2.721, 8.685, 18.022], [4.828, 8.822, 19.807], [1.438, 7.458, 23.914], [5.048, 1.105, 20.297], [1.263, 5.117, 18.436], [8.425, 5.039, 18.759], [8.448, 7.463, 23.927], [6.688, 4.979, 22.173], [6.755, 1.113, 18.309], [8.437, 0.847, 22.45], [1.438, 6.086, 22.448], [5.062, 5.04, 18.588], [4.932, 2.209, 23.932], [4.973, 3.637, 20.133], [4.944, 7.459, 23.925], [8.438, 4.657, 23.983], [10.188, 4.973, 22.163], [4.997, 6.371, 20.289], [6.694, 8.756, 23.555], [10.184, 3.503, 23.554], [1.44, 9.9, 23.969], [5.121, 4.106, 12.962], [5.731, 7.597, 15.78], [10.109, 1.103, 18.338], [1.752, 6.12, 14.231], [6.809, 3.853, 18.285], [4.569, 10.069, 16.602], [0.786, 2.281, 15.445], [2.308, 2.046, 11.613], [3.166, 6.016, 18.532], [10.03, 3.861, 18.209], [6.095, 1.345, 15.271], [10.01, 8.808, 15.371], [3.523, 3.923, 16.341], [3.656, 2.835, 15.053], [2.954, 9.369, 16.339]]}, "structure_after_r2SCAN": {"cell_angstrom": [10.5, 10.5, 29.0], "elements": "Si O Si O O O O O O Si O O O O Si Si O Si O Si O O O O Si O Si Si O O Si O O Si Si Si O O O Si O Si O O O Si Si Si Si O O O O O O O O O O O Si Si O O Si O O Si O O O O O O O Hf Hf O O Hf O O O Hf O O Hf O Hf O O Hf O Hf O O Hf Hf O O Hf O O Hf O O O O Hf Hf Hf O O O O O Hf O Hf O O O O O O O O Hf Hf O O O Hf Hf Hf O O O O O O Hf Hf O Rb Rb O Rb O O Rb O O O Rb Rb Ge O Ge", "tags": "000101000011010100011110011110011111011001010010000110010001110111100011112121111121212121212111112212112121222211122122222112111221221212221222111111111111111", "positions_angstrom": [[9.522, 5.212, 6.236], [1.116, 10.161, 7.446], [8.882, 2.516, 6.229], [1.392, 9.979, 11.517], [2.77, 6.05, 5.403], [8.222, 2.918, 12.208], [8.828, 3.955, 5.452], [6.67, 3.954, 8.802], [2.35, 8.626, 5.521], [1.227, 9.735, 5.856], [0.277, 7.603, 12.245], [8.987, 5.561, 12.303], [7.623, 1.512, 5.962], [4.604, 8.33, 9.88], [9.323, 7.994, 6.175], [3.34, 4.43, 8.991], [2.025, 3.406, 5.141], [4.542, 7.228, 8.686], [2.175, 1.933, 7.191], [2.56, 0.544, 11.086], [8.511, 1.279, 10.216], [0.173, 1.273, 8.948], [1.99, 4.12, 9.835], [5.944, 7.46, 7.867], [6.15, 8.318, 6.488], [3.966, 10.379, 11.557], [9.26, 7.103, 11.774], [10.145, 8.037, 9.249], [2.731, 0.577, 9.46], [8.635, 5.38, 7.603], [1.447, 2.0, 5.734], [7.272, 0.293, 12.331], [6.161, 2.161, 10.753], [7.071, 9.229, 12.945], [9.239, 4.082, 11.587], [1.872, 3.632, 11.422], [1.71, 0.561, 5.013], [4.267, 3.141, 9.301], [5.659, 8.601, 12.321], [3.375, 7.465, 5.971], [9.518, 6.581, 5.393], [7.54, 1.606, 11.431], [7.717, 8.217, 6.068], [4.227, 5.769, 9.335], [3.365, 7.484, 7.597], [2.111, 4.739, 6.117], [1.472, 8.346, 11.384], [8.258, 4.146, 8.578], [6.875, 0.624, 7.128], [3.033, 4.495, 7.412], [9.944, 7.774, 7.681], [7.131, 9.273, 14.507], [0.264, 3.662, 11.839], [5.924, 9.937, 6.58], [8.842, 2.826, 7.827], [9.649, 9.495, 9.696], [4.935, 7.755, 5.516], [0.576, 4.932, 6.615], [10.242, 9.147, 5.487], [1.177, 7.917, 9.823], [9.26, 0.427, 9.092], [5.783, 2.666, 9.242], [5.98, 1.523, 8.12], [9.247, 7.026, 10.155], [4.339, 8.79, 11.418], [8.948, 4.251, 10.018], [8.215, 8.177, 12.346], [1.67, 0.915, 8.344], [10.326, 1.927, 5.857], [8.086, 10.448, 7.973], [2.761, 4.537, 12.314], [2.982, 7.95, 11.845], [1.12, 10.09, 16.649], [1.39, 4.308, 16.657], [0.987, 4.347, 24.101], [0.876, 9.991, 18.754], [7.992, 5.792, 22.571], [2.746, 0.46, 18.725], [7.973, 8.571, 20.342], [9.728, 7.422, 19.968], [8.013, 3.328, 20.332], [0.909, 0.832, 20.418], [6.235, 1.956, 22.095], [9.769, 2.181, 19.93], [0.98, 1.903, 24.038], [9.662, 6.068, 18.374], [2.736, 3.199, 23.677], [0.875, 6.023, 20.371], [6.237, 3.206, 23.682], [1.117, 3.269, 19.831], [4.49, 9.597, 24.098], [2.827, 2.074, 19.934], [9.734, 7.199, 22.08], [2.66, 7.278, 19.915], [7.98, 0.813, 20.442], [0.961, 8.555, 20.226], [7.989, 9.981, 18.926], [4.64, 10.05, 18.683], [6.24, 9.926, 22.284], [7.993, 9.604, 24.096], [6.249, 2.195, 19.98], [2.74, 4.67, 22.286], [2.442, 7.975, 15.154], [6.215, 7.411, 19.945], [9.736, 9.925, 22.274], [3.339, 3.021, 18.11], [2.735, 1.949, 22.09], [9.608, 8.791, 18.397], [4.49, 0.54, 22.576], [9.74, 8.452, 23.664], [0.988, 0.537, 22.563], [9.728, 1.953, 22.084], [4.359, 4.847, 16.567], [6.377, 8.792, 18.376], [7.992, 6.049, 20.427], [7.988, 1.911, 24.047], [4.49, 5.788, 22.574], [6.308, 6.049, 18.435], [2.741, 8.451, 23.668], [6.25, 7.204, 22.089], [2.743, 7.197, 22.085], [2.742, 9.922, 22.277], [4.484, 4.349, 24.106], [2.274, 8.341, 18.141], [4.378, 8.505, 19.934], [0.989, 7.156, 24.033], [4.601, 0.798, 20.411], [0.808, 4.808, 18.557], [7.978, 4.721, 18.888], [7.999, 7.16, 24.046], [6.239, 4.676, 22.292], [6.298, 0.796, 18.427], [7.988, 0.544, 22.569], [0.989, 5.783, 22.567], [4.624, 4.733, 18.696], [4.483, 1.906, 24.051], [4.518, 3.333, 20.232], [4.495, 7.156, 24.044], [7.989, 4.354, 24.102], [9.738, 4.67, 22.282], [4.56, 6.059, 20.396], [6.245, 8.454, 23.674], [9.735, 3.2, 23.673], [0.991, 9.597, 24.088], [4.948, 3.896, 13.415], [5.436, 7.387, 15.877], [9.667, 0.789, 18.46], [1.486, 5.765, 14.241], [6.368, 3.534, 18.399], [4.137, 9.727, 16.727], [0.395, 1.896, 15.508], [2.25, 2.022, 11.584], [2.724, 5.686, 18.66], [9.584, 3.549, 18.342], [5.635, 1.109, 15.562], [9.699, 8.269, 15.673], [3.054, 3.661, 16.458], [3.176, 2.613, 15.126], [2.524, 9.025, 16.468]]}, "run_times": ["melt and quench of 2 cells with the learned potential PET-MAD, 64 runs (159 atoms): 2,054 to 6,371 s each on 4 vCPUs (AMD EPYC, Intel Xeon).", "r²SCAN relaxation, 125 runs (159 atoms): 105 to 773 s each on 16 vCPUs (AMD EPYC, Intel Xeon).", "HSE06 single point, 4 runs (159 atoms): 440 to 1,208 s each on 16 vCPUs (AMD EPYC, Intel Xeon)."]}